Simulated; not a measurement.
{"title": "SiH₄(g) → SiH₃* + H*, at the two atoms of one dimer (bare As and bare As) on AlAs(001)-c(4×4)β", "sort": "dissociative adsorption", "process": "epitaxy on AlAs from the vapour, or its doping, pretreatment or contamination", "equation": "SiH₄(g) → SiH₃* + H*", "surface": "AlAs(001)-c(4×4)β: blocks of three As dimers on a whole layer of As. It is clean. The site is the two atoms of one dimer (As and As), which are bare. That dimer is the middle one of its block. In the equation, * marks a group on the surface.", "molecules": ["silane"], "series": [{"series": "dissociative adsorption, as the crystal changes (reaction: SiH₄(g) → SiH₃* + H*; face: (001)-c(4×4)β; cover of the other sites: none; at the two atoms of one dimer (bare As and bare As))", "what_changes": "the crystal", "here": "AlAs"}, {"series": "dissociative adsorption, as the face changes (reaction: SiH₄(g) → SiH₃* + H*; crystal: AlAs; cover of the other sites: none)", "what_changes": "the face", "here": "(001)-c(4×4)β, at the two atoms of one dimer (bare As and bare As)"}, {"series": "dissociative adsorption, as the reaction changes (crystal: AlAs; face: (001)-c(4×4)β; cover of the other sites: none; at the two atoms of one dimer (bare As and bare As))", "what_changes": "the reaction", "here": "SiH₄(g) → SiH₃* + H*"}], "method": {"slab": "The slab has 8 atomic layers, and was built at the bulk's r²SCAN+rVV10 lattice constants. Its lowest two layers are held, as is the underside's ending of H on three dangling bonds in four. The top's reconstruction and cover were chosen, and weren't tested against others. For this record DFT relaxed all but the 28 held atoms of the slab's 74 (Al₂₄As₃₈H₁₂), in a periodic cell of 11.33 by 11.33 Å at 90° (1.28 nm²) that is 27.5 Å high. Any DFT that went into making the slab beforehand, as for its lattice constants, was done in our DFT code, another plane-wave PAW code.", "dft": "Plane-wave PAW DFT in VASP 6.6.1, with a cutoff of 500 eV, a 2×2 mesh of k-points shifted from Γ by 0.5 and 0.5 of a step, Gaussian smearing of 0.02 eV and a dipole correction. Each gas is one molecule in a box, at the same cutoff. The PAW datasets are VASP's Al, As_d, H_GW and Si, whose projectors are applied in real space on slabs. Structures were converged on r²SCAN+rVV10's own forces, to 0.03 eV/Å unless a doubt says otherwise, by our optimiser, in which a learned potential only chooses the next point. Each energy is then a single point from a fresh start, with its total moment held at a whole number. Where a closed shell on a slab had orbitals that polarise easily, or a narrow gap, a start with opposed moments was tried too, and a triplet if that won, if the gap was narrow or, in r²SCAN+rVV10, if one atom had filled and empty levels close together. A molecule with a small gap was tried at other total moments. Other methods began from r²SCAN+rVV10's moments, and on a slab kept an open shell's total. The lowest state is given, and that search can miss a lower one. The values in HSE06-D3(BJ), rev-vdW-DF2 and RPBE are such single points on r²SCAN+rVV10's structures, and not those methods' own minima or saddles. RPBE has no dispersion term, so can put a state that dispersion binds, as it does a large adsorbed molecule, far too high. Short launches in RPBE start each run, seed its spins, and print the charges of r²SCAN+rVV10's orbitals, which they then hold still. Their energies and forces, of which VASP can warn, aren't used.", "search": "Paths were searched with the potential PET-MAD (PET-MAD-S 1.6, learned from r²SCAN without spin), with D3(BJ) added. From 2 choices of reacting atoms it relaxed 104 poses with the bonds half made, tried to climb from 10 of them to saddles, and drove the bonds from 10 other starts, and found 15 paths, repeats included. 2 of the lowest paths were then tried in DFT. The record gives one that runs downhill from the gas if there is one, and otherwise the lowest, preferring those without side reactions. Each saddle has a negative curvature in DFT, and was followed down on both sides. A lower path, or another reaction altogether, may exist. Any barrier between the gas and the path's start wasn't searched for in DFT.", "zero_point_terms": "They are harmonic, from the vibrations of 11 atoms at and around the reacting bonds, with all the others held. Each is for r²SCAN+rVV10's own states, and needn't suit a method whose value is between others. DFT's are from central differences of 0.03 Å, which soften the turning of an X–H, so that a free H₂'s or HF's reads up to about 200i cm⁻¹. "}, "known_errors": ["This sort of step missed our check against measurements. Against 3 measured activation energies of hydrides' and HCl's sticking on Si(001) and Ge(001), with zero-point terms added and the lowest of our mechanisms for each, r²SCAN+rVV10 was off by 0.33 eV on average (98% of their mean size), and too low in each. On the same structures the error was 0.26 eV (77%) in HSE06-D3(BJ), 0.21 eV (62%) in rev-vdW-DF2, 0.19 eV (57%) in RPBE. An apparent activation energy of sticking is only a rough measure of the saddle's energy from the gas. These checks, and any counts of repeated searches, are from calculations in our DFT code, another code. On our DFT code's structures for 81 cases, VASP's barriers and energies differed from that code's by a mean 0.016 eV in r²SCAN+rVV10 (1.4% of their mean size), by 0.009 eV or less in HSE06-D3(BJ) and RPBE (under 1%), and by 0.031 eV in rev-vdW-DF2 (3%). In the 38 quickest of 64 cases that were repeated whole, r²SCAN+rVV10's values differed by a median 0.013 eV (1%). But three of those searches ended with another path or site, and had values up to fourfold, or 1.5 eV, apart.", "In 94 random steps of this kind, a second search with two to four times the tries found a path more than 0.1 eV lower, or one with no barrier, in 6, where barriers averaged 1.0 eV. Six slower ones hadn't ended, and neither search can find a mechanism that wasn't among its routes.", "In our DFT code, a finer k-mesh moved barriers and reaction energies by under 0.01 eV on average (under 1%), and by 0.17 eV at most.", "Energies are electronic ones, extrapolated to no smearing, with no zero-point, thermal or entropy terms and no spin–orbit coupling. They hold for this slab and coverage, and the slab's size wasn't varied for this case."], "doubts": ["Some of these results are doubtful; see the notes after them."], "reacting_bonds": {"site_and_mechanism": "SiH₃ goes to a surface As atom and H to the other", "bonds_to_form": ["Si75–As4", "H76–As6"], "bonds_to_break": ["Si75–H76"], "bonds_free_to_break_or_stay": ["As4–As6"]}, "outcome": "One saddle was found on the path.", "values": [{"quantity": "barrier", "definition": "The energy of the saddle less that of the adsorbed complex. The path itself starts 0.06 eV above the latter, and no barrier between those two was calculated.", "eV": {"r²SCAN+rVV10": 1.58, "HSE06-D3(BJ)": 1.56, "rev-vdW-DF2": 1.54, "RPBE": 1.62}, "agreement": "The slab's 3 methods with dispersion span 0.04 eV, or 3% of r²SCAN+rVV10's value.", "zero_point_term_to_add_eV": {"r²SCAN+rVV10": -0.07}}, {"quantity": "saddle's energy from the gas", "definition": "The energy of the saddle less that of the reactants apart. It's negative where the saddle lies below the gas's level.", "eV": {"r²SCAN+rVV10": 1.36, "HSE06-D3(BJ)": 1.23, "rev-vdW-DF2": 1.34, "RPBE": 1.78}, "agreement": "The slab's 3 methods with dispersion agree on the sign, and span 0.13 eV, or 10% of r²SCAN+rVV10's value. RPBE, without dispersion, has the same sign as r²SCAN+rVV10.", "zero_point_term_to_add_eV": {"r²SCAN+rVV10": -0.05}}, {"quantity": "reverse barrier", "definition": "The energy of the saddle less that of the path's end.", "eV": {"r²SCAN+rVV10": 0.69, "HSE06-D3(BJ)": 0.75, "rev-vdW-DF2": 0.64, "RPBE": 0.57}, "agreement": "The slab's 3 methods with dispersion span 0.11 eV, or 16% of r²SCAN+rVV10's value.", "zero_point_term_to_add_eV": {"r²SCAN+rVV10": -0.06}}, {"quantity": "largest rise", "definition": "Each method's own largest rise from one state to a later one, between the reactants and the products, among the states that it calculated. In r²SCAN+rVV10 it's from the adsorbed complex to the saddle.", "eV": {"r²SCAN+rVV10": 1.58, "HSE06-D3(BJ)": 1.56, "rev-vdW-DF2": 1.54, "RPBE": 1.78}, "agreement": "The slab's 3 methods with dispersion span 0.04 eV, or 3% of r²SCAN+rVV10's value.", "zero_point_term_to_add_eV": {"r²SCAN+rVV10": -0.07}}, {"quantity": "adsorption energy", "definition": "The energy of the adsorbed complex less that of the reactants apart. It's negative where the gas binds, before it reacts. Only places near the reacting sites were searched.", "eV": {"r²SCAN+rVV10": -0.22, "HSE06-D3(BJ)": -0.33, "rev-vdW-DF2": -0.2, "RPBE": 0.16}, "agreement": "The slab's 3 methods with dispersion agree on the sign, and span 0.13 eV, or 59% of r²SCAN+rVV10's value. RPBE, without dispersion, has the opposite sign to r²SCAN+rVV10.", "zero_point_term_to_add_eV": {"r²SCAN+rVV10": 0.03}}, {"quantity": "reaction energy", "definition": "The energy of the path's end less that of the reactants apart. It's negative where the step releases energy. The product is the minimum in which this path ends, and may not be the lowest.", "eV": {"rev-vdW-DF2": 0.7}, "zero_point_term_to_add_eV": {"r²SCAN+rVV10": 0.01}}, {"quantity": "reaction energy to the lowest product found", "definition": "The same equation's energy, to the lowest product found, which DFT relaxed from a like state that this or another case had reached on the same face. This case's series take this value. Its route or site, before it relaxed: as in the same step on GaAs. In it As4 is bonded to H76, As10 and As11; As6 is bonded to Si75, As12 and As14; Si75 is bonded to H79, H77, H78 and As6; H76 is bonded to As4.", "eV": {"r²SCAN+rVV10": -0.38, "HSE06-D3(BJ)": -0.6, "rev-vdW-DF2": -0.27, "RPBE": 0.25}, "agreement": "The slab's 3 methods with dispersion agree on the sign, and span 0.33 eV, or 87% of r²SCAN+rVV10's value. RPBE, without dispersion, has the opposite sign to r²SCAN+rVV10."}], "rate_constants": {"about": "log₁₀ of rates in s⁻¹ over one saddle at one site, by harmonic transition-state theory. Each takes its method's energies, and r²SCAN+rVV10's quantum vibrations of the atoms that the zero-point terms cover, with those under 50 cm⁻¹ raised to that. The spread is that of the methods with dispersion. It isn't the whole error, since tunnelling, other paths, anharmonic motion and the other atoms' entropy are left out. None is given where a barrier is too low for the theory, or from a molecule that the method binds by under 3kT. They haven't been checked against measurements, and aren't rates of growth or etching.", "tables": [{"of": "From the gas over the saddle. It's for a free site and an ideal gas at 1 Torr, and holds while adsorbed molecules mostly desorb again. None is given where they would mostly fill the site.", "rates": [{"celsius": 400, "log10_per_second": {"r²SCAN+rVV10": -6.8, "HSE06-D3(BJ)": -5.9, "rev-vdW-DF2": -6.7, "RPBE": -10.0}, "spread_in_decades": 0.9}, {"celsius": 550, "log10_per_second": {"r²SCAN+rVV10": -4.9, "HSE06-D3(BJ)": -4.1, "rev-vdW-DF2": -4.8, "RPBE": -7.5}, "spread_in_decades": 0.8}, {"celsius": 700, "log10_per_second": {"r²SCAN+rVV10": -3.5, "HSE06-D3(BJ)": -2.9, "rev-vdW-DF2": -3.5, "RPBE": -5.8}, "spread_in_decades": 0.6}]}, {"of": "From the adsorbed complex over the saddle. The molecule can desorb instead, so this doesn't rank gases by how readily they react.", "rates": [{"celsius": 400, "log10_per_second": {"r²SCAN+rVV10": 0.4, "HSE06-D3(BJ)": 0.5, "rev-vdW-DF2": null, "RPBE": null}}, {"celsius": 550, "log10_per_second": {"r²SCAN+rVV10": null, "HSE06-D3(BJ)": 2.5, "rev-vdW-DF2": null, "RPBE": null}}, {"celsius": 700, "log10_per_second": {"r²SCAN+rVV10": null, "HSE06-D3(BJ)": 3.9, "rev-vdW-DF2": null, "RPBE": null}}]}, {"of": "Backwards from the path's end over the saddle.", "rates": [{"celsius": 400, "log10_per_second": {"r²SCAN+rVV10": 7.1, "HSE06-D3(BJ)": 6.7, "rev-vdW-DF2": 7.5, "RPBE": 8.0}, "spread_in_decades": 0.8}, {"celsius": 550, "log10_per_second": {"r²SCAN+rVV10": 8.0, "HSE06-D3(BJ)": 7.6, "rev-vdW-DF2": 8.3, "RPBE": 8.7}, "spread_in_decades": 0.7}, {"celsius": 700, "log10_per_second": {"r²SCAN+rVV10": 8.6, "HSE06-D3(BJ)": 8.3, "rev-vdW-DF2": 8.8, "RPBE": 9.2}, "spread_in_decades": 0.5}]}]}, "notes": ["HSE06-D3(BJ)'s exact exchange is on VASP's coarser grid (PRECFOCK = Fast). "], "states": {"about": "All of these are r²SCAN+rVV10's, unless a key names another method. An atom's number is its place in the cell, and a bonded neighbour is any atom within about 1.3 times the sum of the covalent radii, which at a saddle can be a mere contact. Energies count from the surface before the step, with any arriving gas far away. An imaginary wavenumber is from DFT's curvature along a direction that the optimiser's model gave, so its size is roughly a lower limit. Stiff vibrations are the harmonic ones above 1300 cm⁻¹, of the atoms around the reacting bonds alone. A slab's gap and edges are those of the whole thin slab at its k-points, surface states and underside included, so they aren't the material's own. Those points omit Γ, so they can overstate even the slab's gap, and serve only to compare states. Where a molecule has no bound empty level, its LUMO is a state of its box. The dipole is the whole cell's, and is positive where its positive end is on top. Bader's charges are left out where their basins were doubtful, and on a slab with covalent bonds between like atoms, where their signs can mislead. Hirshfeld's are on another scale, and are usually several times smaller. ", "in_order": [{"state": "the surface before the step", "is": "a minimum", "lengths_Å": {"As4–As6": 2.58}, "bonded_neighbours_Å": {"As4": "As10 2.50, As11 2.50, As6 2.58", "As6": "As14 2.50, As12 2.50, As4 2.58"}, "hirshfeld_charges_e": {"As4": 0.07, "As6": 0.07}, "gap_eV": {"r²SCAN+rVV10": 1.17, "HSE06-D3(BJ)": 1.63}, "band_edges_from_the_vacuum_eV": {"r²SCAN+rVV10": {"highest_filled": -5.33, "lowest_empty": -4.15}, "HSE06-D3(BJ)": {"highest_filled": -5.55, "lowest_empty": -3.92}}, "dipole_e_Å": -0.37}, {"state": "the arriving gas", "is": "a molecule of SiH₄", "lengths_Å": {"Si75–H76": 1.48}, "stiff_vibrations_per_cm": [2233, 2243, 2243, 2244], "bonded_neighbours_Å": {"Si75": "H77 1.48, H78 1.48, H79 1.48, H76 1.48", "H76": "Si75 1.48"}, "hirshfeld_charges_e": {"Si75": 0.29, "H76": -0.07}, "homo_lumo_gap_eV": {"r²SCAN+rVV10": 8.75, "HSE06-D3(BJ)": 9.0}}, {"state": "the adsorbed complex", "is": "a minimum off the path, the lowest that was found with the gas whole, which may lie at another site", "energy_eV": -0.22, "lengths_Å": {"Si75–H76": 1.48, "Si75–As2": 3.62, "Si75–As1": 3.71}, "stiff_vibrations_per_cm": [2212, 2218, 2227, 2231], "bonded_neighbours_Å": {"As1": "As7 2.47, As14 2.50, As5 2.59", "As2": "As8 2.46, As10 2.49, As3 2.58", "Si75": "H76 1.48, H78 1.48, H77 1.48, H79 1.48", "H76": "Si75 1.48"}, "hirshfeld_charges_e": {"As1": 0.07, "As2": 0.07, "Si75": 0.24, "H76": -0.08}, "gap_eV": {"r²SCAN+rVV10": 1.17, "HSE06-D3(BJ)": 1.63}, "dipole_e_Å": -0.37}, {"state": "the path's start", "is": "a minimum", "energy_eV": -0.16, "lengths_Å": {"Si75–As4": 3.8, "H76–As6": 3.37, "Si75–H76": 1.49, "As4–As6": 2.58}}, {"state": "the saddle", "is": "a saddle", "energy_eV": 1.36, "lengths_Å": {"Si75–As4": 2.47, "H76–As6": 1.87, "Si75–H76": 1.92, "As4–As6": 2.5}, "angles_deg": {"H76–Si75–As4": 62, "As6–As4–Si75": 84, "Si75–H76–As6": 123, "As4–As6–H76": 62}, "imaginary_wavenumber_per_cm": 457, "stiff_vibrations_per_cm": [2148, 2193, 2225], "bonded_neighbours_Å": {"As4": "Si75 2.47, As10 2.49, As6 2.50, As11 2.52", "As6": "H76 1.87, As12 2.49, As4 2.50, As14 2.73", "Si75": "H79 1.48, H78 1.48, H77 1.49, As4 2.47", "H76": "As6 1.87"}, "hirshfeld_charges_e": {"As4": 0.11, "As6": 0.13, "Si75": 0.23, "H76": -0.09}, "gap_eV": {"r²SCAN+rVV10": 1.06, "HSE06-D3(BJ)": 1.52}, "dipole_e_Å": -0.24}, {"state": "the path's end", "is": "a minimum", "lengths_Å": {"Si75–As4": 2.37, "H76–As6": 1.57, "Si75–H76": 3.45, "As4–As6": 2.51}, "stiff_vibrations_per_cm": [1916, 2220, 2251, 2254], "bonded_neighbours_Å": {"As4": "Si75 2.37, As10 2.47, As11 2.51, As6 2.51", "As6": "H76 1.57, As12 2.50, As4 2.51", "Si75": "H77 1.48, H78 1.48, H79 1.48, As4 2.37", "H76": "As6 1.57"}, "hirshfeld_charges_e": {"As4": 0.1, "As6": 0.13, "Si75": 0.27, "H76": -0.06}, "gap_eV": {"r²SCAN+rVV10": 0.83, "HSE06-D3(BJ)": 1.29}, "dipole_e_Å": 0.0, "other_bonds_since_the_reactants": "As6–As14 parted"}]}, "structures": {"about": "Positions in Å of the reacting groups and the atoms that hold them, with the vacuum along +z. The slab is periodic in its plane, so two bonded atoms may be printed a cell apart. The minima and saddles are r²SCAN+rVV10's.", "the path's start": "As4 6.21 6.24 16.70; As6 8.04 8.05 16.71; As10 7.19 4.41 15.30; As11 4.41 7.20 15.26; As12 9.84 7.07 15.28; As14 7.08 9.84 15.27; Si75 7.48 4.72 19.94; H76 8.25 5.61 19.03; H77 6.57 3.87 19.14; H78 8.44 3.87 20.69; H79 6.70 5.55 20.88", "the saddle": "As4 6.27 6.23 16.51; As6 8.15 7.84 16.91; As10 7.25 4.33 15.24; As11 4.33 7.22 15.25; As12 9.89 7.01 15.34; As14 7.13 9.82 15.34; Si75 6.64 5.60 18.87; H76 8.15 6.23 17.86; H77 5.29 5.00 19.08; H78 7.60 4.59 19.38; H79 6.68 6.90 19.58", "the path's end": "As4 6.21 6.06 16.41; As6 8.18 7.39 17.22; As10 7.27 4.19 15.19; As11 4.37 7.29 15.22; As12 9.86 6.94 15.44; As14 7.17 9.87 15.48; Si75 5.29 5.10 18.37; H76 8.57 6.01 17.84; H77 4.11 4.33 17.90; H78 6.35 4.24 18.94; H79 4.92 6.21 19.28"}, "notes_on_the_results": {"doubts": ["By the path's end, As6–As14 parted too. The equation doesn't show that, and the energies include it."]}, "run_times": ["relaxations with the learned potential PET-MAD and D3(BJ) (74 atoms): 29 s on 8 vCPUs (AMD EPYC).", "search for the step's paths with the learned potential PET-MAD and D3(BJ) (79 atoms): 653 s on 16 vCPUs (Intel Xeon).", "r²SCAN+rVV10 relaxation in VASP, with the learned potential PET-MAD choosing the steps, 5 runs (74 to 79 atoms): 418 to 2,315 s each on 32 vCPUs (AMD EPYC, Intel Xeon).", "r²SCAN+rVV10 single point in VASP, after a rough start in RPBE, 8 runs (74 to 79 atoms): 1,001 to 2,343 s each on 32 vCPUs (AMD EPYC, Intel Xeon).", "r²SCAN+rVV10 relaxation of a molecule in VASP, with the learned potential PET-MAD choosing the steps (5 atoms): 106 s on 8 vCPUs (AMD EPYC).", "r²SCAN+rVV10 single point of a molecule in VASP, after a rough start in RPBE (5 atoms): 117 s on 8 vCPUs (AMD EPYC).", "r²SCAN+rVV10 search for saddles and their ends in VASP, with the learned potential PET-MAD choosing the steps (79 atoms): 11,899 s on 32 vCPUs (AMD EPYC).", "rev-vdW-DF2 single point in VASP, after a rough start in RPBE, 5 runs (74 to 79 atoms): 616 to 1,314 s each on 32 vCPUs (AMD EPYC, Intel Xeon).", "RPBE single point in VASP, after a rough start in RPBE, 5 runs (74 to 79 atoms): 413 to 1,029 s each on 32 vCPUs (AMD EPYC, Intel Xeon).", "HSE06-D3(BJ) single point in VASP, after a rough start in RPBE, 5 runs (74 to 79 atoms): 8,033 to 14,634 s each on 32 vCPUs (AMD EPYC, Intel Xeon).", "rev-vdW-DF2 single point of a molecule in VASP, after a rough start in RPBE (5 atoms): 42 s on 8 vCPUs (AMD EPYC).", "RPBE single point of a molecule in VASP, after a rough start in RPBE (5 atoms): 26 s on 8 vCPUs (AMD EPYC).", "HSE06-D3(BJ) single point of a molecule in VASP, after a rough start in RPBE (5 atoms): 40 s on 8 vCPUs (AMD EPYC).", "r²SCAN+rVV10 force constants by finite differences in VASP, 4 runs (74 to 79 atoms): 8,202 to 10,216 s each on 32 vCPUs (AMD EPYC).", "r²SCAN+rVV10 force constants by finite differences in VASP (5 atoms): 752 s on 8 vCPUs (AMD EPYC)."]}